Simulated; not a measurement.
{"formula": "Y5Ir3", "space_group": "P4/ncc", "property": "electric field gradients and quadrupole couplings", "method": {"name": "r²SCAN", "program": "dft", "known_error": "These runs use's own PAW data, which differ from the ground state's."}, "notes": ["The gradients are for atoms at rest. Vzz is the tensor's principal value of largest size. A coupling is the size of eQVzz/h, for the isotope's tabulated quadrupole moment Q (Stone, IAEA, INDC(NDS)-0833, 2021). A site's number counts its element's sites in the structure's order.", "Spin–orbit coupling is left out, which can move the gradients at and beside Ir. In our tests it moved some heavy elements' by next to nothing, and Bi's in Bi₂Se₃ by over half."], "caution": "Some of these results are doubtful; see the notes after them.", "structure": {"origin_choice": 2, "cell": {"a": 10.877, "c": 6.393}, "sites": [["Y", "4b", 0.75, 0.25, 0], ["Y", "16g", 0.0421, 0.1613, 0.1141], ["Ir", "4c", 0.25, 0.25, 0.3665], ["Ir", "8f", 0.0968, 0.9032, 0.25]], "relaxed_in": "r²SCAN", "starting_structure": "a calculated one from the Materials Project"}, "values": {"sites": {"Y1": {"Vzz_1e21_V_per_m2": 2.97, "asymmetry": 0.0}, "Y2": {"Vzz_1e21_V_per_m2": 2.75, "asymmetry": 0.75}, "Ir1": {"Vzz_1e21_V_per_m2": -23.6, "asymmetry": 0.0, "Vzz_axis": "along c (towards a neighbouring Ir)", "isotope": "191Ir", "quadrupole_coupling_size_MHz": 466, "highest_NQR_line_MHz": 233}, "Ir2": {"Vzz_1e21_V_per_m2": -20.2, "asymmetry": 0.42, "Vzz_axis": "at 70° to its shortest bond (to Y)", "isotope": "191Ir", "quadrupole_coupling_size_MHz": 399, "highest_NQR_line_MHz": 205}}}, "ground_state": {"method": "r²SCAN", "program": "dft", "energy_above_hull_meV_per_atom": 0, "magnetic_order": "none"}, "notes_on_the_results": {"notes": ["By Löwdin's projections in the DFT code, Ir1's d orbitals hold 8.19 electrons, and dxy + dx²−y² − (dxz + dyz)/2 − dz² is +0.13, with z along the axis of Vzz; Ir2's d orbitals hold 8.23 electrons, and dxy + dx²−y² − (dxz + dyz)/2 − dz² is −0.01, with z along the axis of Vzz. These counts move charge from anions to cations, so they compare only between sites with like neighbours, and to about 0.03 electron. A positive imbalance makes Vzz more positive, but uneven p orbitals, which aren't counted, often outweigh it.", "The gradient at Ir1 and Ir2 is less sure than the known error says.", "At Y1 and Y2, a coarser mesh of k-points may change the gradient by up to a quarter, or by 0.04 × 10²¹ V/m² where it is small.", "The remaining notes are on the crystal's structure and ground state.", "Learned potentials relaxed some other structures of this formula and put them higher, and DFT didn't calculate them, so one may still be lower."]}, "run_times": {"this_property": ["r²SCAN single point with electric field gradients (32 atoms, 128 k-points): 1.8 min on 4 vCPUs (Intel Xeon).", "r²SCAN single point with electric field gradients on a coarser k-mesh as a check (32 atoms, 72 k-points): 51 s on 4 vCPUs (Intel Xeon).", "r²SCAN single point (32 atoms, 128 k-points): 41 s on 16 vCPUs (AMD EPYC).", "Together these used 21 vCPU-minutes."]}}